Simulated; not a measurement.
{"formula": "Ba2Pd4CuGe3", "space_group": "P-4m2", "property": "orbital make-up of the electronic states", "method": {"name": "r²SCAN, with Löwdin's projections of the states", "program": "our DFT code", "known_error": "In our tests on 61 crystals, our DFT code and VASP agreed within 0.05 eV on a centre and 1 point on a share nine times in ten, but another choice of orbitals often changes a share by 10 to 60% of itself, and typically moves a centre by 0.1 eV, or by 0.3 for an early metal's d and 0.7 for a metal's p."}, "notes": ["Our DFT code projects the states on free atoms' orbitals, made orthogonal by Löwdin's method, and our own script averages over energy, so counts and shares are approximate.", "A shell's centre is the mean energy of the middle 80% of its filled states, over all its element's atoms, and its marks are the means around their 10% and 90% points. Its count includes its share of the bonds, so a formally empty shell has one too.", "Energies are from the Fermi level, and states are counted down to −12 eV, or −17 for Ba 5p, Ge 4s and Ge 4p. A shell may have gaps between its marks, so its centre is a mean and needn't be a level. Weight in a distant band can pull a mark far out, and the centre too.", "Densities of states are of both spins, and are converged to about 5%, except beside narrow peaks and in dips. Those at the Fermi level are averaged over about 0.1 eV, so beside a steep edge they take in its tail.", "The rest of the states lies in shells that aren't named, such as most elements' outer s, or in no orbital, as between the atoms. Most metals' empty p shells aren't projected on, so their neighbours' counts and shares take in part of that weight.", "The empty d shell of Ba is projected on for the shares, and not for the counts.", "The d shell of Ba is wide enough to take in part of the neighbours' states, so its weight at the Fermi level can be too high.", "These states are calculated without spin–orbit coupling, which would split Ba 5p."], "structure": {"cell": {"a": 4.462, "c": 10.416}, "sites": [["Ba", "2g", 0, 0.5, 0.2568], ["Pd", "1a", 0, 0, 0], ["Pd", "1b", 0.5, 0.5, 0], ["Pd", "2g", 0, 0.5, 0.6242], ["Cu", "1c", 0.5, 0.5, 0.5], ["Ge", "1d", 0, 0, 0.5], ["Ge", "2g", 0, 0.5, 0.8817]], "relaxed_in": "r²SCAN", "starting_structure": "a calculated one from the Alexandria database"}, "values": {"filled_shells": {"Ba 5p": {"electrons_per_atom": 6.0, "centre_eV": -13.23, "lower_mark_eV": -13.4, "upper_mark_eV": -11.8}, "Pd 4d": {"electrons_per_atom": 9.4, "centre_eV": -3.25, "lower_mark_eV": -4.5, "upper_mark_eV": -1.7}, "Cu 3d": {"electrons_per_atom": 9.8, "centre_eV": -2.36, "lower_mark_eV": -3.5, "upper_mark_eV": -1.4}, "Ge 4s": {"electrons_per_atom": 1.6, "centre_eV": -8.53, "lower_mark_eV": -9.6, "upper_mark_eV": -2.8}, "Ge 4p": {"electrons_per_atom": 3.1, "centre_eV": -2.82, "lower_mark_eV": -5.1, "upper_mark_eV": -0.4}}, "states_at_the_fermi_level_per_eV_per_atom": 0.49, "mean_states_per_eV_per_atom_in_ranges_from_the_fermi_level": {"−1.5 to 0 eV": 0.6, "−0.3 to 0 eV": 0.54, "0 to 0.3 eV": 0.56, "0 to 1.5 eV": 0.42}, "shares_at_the_fermi_level_percent": {"Ge 4p": 42, "Pd 4d": 22, "Ba 5d": 19, "Ge 4s": 3, "Cu 3d": 2, "the rest": 11}, "states_at_the_fermi_level_per_eV_per_atom_of_its_element": {"Ba 5d": 0.47, "Pd 4d": 0.28, "Cu 3d": 0.12, "Ge 4s": 0.042, "Ge 4p": 0.69}}, "ground_state": {"method": "r²SCAN", "program": "our DFT code", "energy_above_hull_meV_per_atom": 73, "magnetic_order": "none"}, "notes_on_the_results": {"notes": ["Within 1.5 eV of the Fermi level the density of states, per eV and atom and averaged over about 0.1 eV, is highest (0.97) at −1.35 eV. Within 1.5 eV of the Fermi level it is lowest (0.31) at +1.35 eV."]}, "run_times": {"this_property": ["Our DFT code, r²SCAN single point with density of states, 2 runs (10 atoms, 256 k-points, 1,575-point k-mesh for the density of states): 32 to 38 s each on 16 vCPUs (AMD EPYC).", "Of these, the runs added for the analysis of the shells (methods run: r²SCAN) used 10 vCPU-minutes.", "Of these, the runs added for the analysis of the Fermi level (methods run: r²SCAN) used 8.5 vCPU-minutes.", "A calculation may also rest on runs that weren't added for it."]}}